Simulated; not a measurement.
{"material": "amorphous Zr₆₃Ti₃₂Ni₅", "family": "amorphous metals", "design": {"base": "Zr", "second": "Ti", "second_percent": 32, "third": "Ni", "third_percent": 5, "fourth": null, "fourth_percent": 0}, "nominal_atomic_percent": {"Ni": 5.0, "Ti": 32.0, "Zr": 63.0}, "method": "One cell of this glass, which learned potentials quenched from the melt and DFT then relaxed. One cell's values scatter about the glass's. So fast a quench leaves more disorder than a real glass has, and the composition may really crystallise or unmix. VASP then calculated the cells in r²SCAN at one k-point, without spin. A cell counts as relaxed if no force is over 0.15 eV/Å. For the moduli, our DFT code relaxed the atoms of this cell further, to a tolerance of 0.01 eV/Å, in r²SCAN at one k-point, at VASP's volume and with spin treated as in VASP. No atom moved by more than 0.13 Å. Our DFT code then relaxed the atoms again under each of six strains, at ±1%. A cell gives no moduli if an atom then moves by over 0.15 Å. One k-point is coarse for a metal, so a finer mesh could move the moduli either way. The moduli are Voigt's averages, an upper bound. Neighbours are counted within the mean of their solid-angle shells, and their means are over the atoms. The mean bond length averages each kind of bond's median. The formation energy is from the elements' crystals and molecules, whose runs had their own cutoff and k-meshes, with no correction.", "check_against_measurements": {"summary": "Against measurements on amorphous metals, this method's mean error, and its root-mean-square error in a change, were: density 3% high and 9% (31 cases); Young's modulus 9% low and 17% (58 cases, and 2 with no value). Over amorphous materials of all sorts, they were 1% high and 2% for 50 bond lengths, and 1% high and 13% for 53 coordination numbers. No formation energy or thermal conductivity was compared. Magnetisations were compared almost only for alloys rich in Fe, Co and Ni. The spins start parallel, so a dilute alloy can keep a moment here and really be no ferromagnet, as Co₄₅Y₅₅ did, with 0.12 T. Moduli for which DFT relaxed the atoms under strain, as here, weren't compared with measurements. In those that were, a learned potential proposed how the atoms shift, which relaxes them less fully, and so gives stiffer values. So this record's method is probably further below measured moduli, on average, than that comparison shows.", "properties": {"density": {"bar": "missed, with an error in a change of 9%, against a bar of 5.5% and 80% for predicting no change", "least_change_taken_as_resolved": "10%"}, "Young's modulus": {"bar": "unchecked", "least_change_taken_as_resolved": "22%"}}}, "atoms_in_the_cell": {"Ni": 5, "Ti": 32, "Zr": 63}, "density_g_per_cm3": 6.068, "youngs_modulus_gpa": 61.248, "mean_coordination": 12.04, "mean_bond_length_angstrom": 3.077, "formation_energy_ev_per_atom": 0.085, "bulk_modulus_gpa": 97.054, "shear_modulus_gpa": 21.955, "failures": [], "structure_from_the_learned_potential": {"cubic_cell_side_angstrom": 12.75, "positions_angstrom": {"Ni": [[12.748, 5.971, 7.084], [2.846, 12.714, 9.635], [8.636, 4.766, 4.317], [8.608, 11.133, 0.03], [11.34, 7.813, 11.828]], "Ti": [[6.663, 1.671, 11.275], [9.53, 8.7, 10.317], [2.471, 10.261, 9.674], [5.727, 12.162, 4.397], [3.778, 6.811, 5.75], [7.173, 9.3, 12.129], [9.612, 3.858, 9.213], [10.611, 6.182, 3.088], [3.115, 11.761, 12.272], [6.85, 8.082, 9.463], [5.291, 12.744, 9.399], [11.966, 8.393, 1.518], [10.717, 8.58, 4.284], [6.04, 11.83, 12.19], [12.322, 1.384, 6.103], [1.491, 2.532, 4.34], [1.921, 3.897, 12.204], [6.938, 4.331, 10.146], [12.626, 9.237, 9.98], [4.341, 4.636, 11.063], [10.773, 10.998, 9.02], [4.608, 4.039, 5.674], [8.522, 6.237, 8.577], [6.509, 11.021, 7.074], [8.897, 12.295, 7.189], [4.578, 9.371, 0.391], [1.178, 1.327, 12.363], [6.084, 7.872, 1.942], [4.969, 10.191, 10.503], [2.706, 5.204, 3.875], [3.941, 1.581, 4.522], [1.497, 2.018, 9.747]], "Zr": [[0.351, 9.915, 3.722], [6.702, 7.149, 6.443], [6.237, 1.236, 6.366], [7.682, 10.95, 9.744], [3.588, 7.574, 10.64], [1.702, 7.647, 8.14], [9.343, 0.222, 11.002], [3.943, 1.743, 11.632], [10.95, 10.408, 12.173], [1.976, 4.847, 9.385], [9.229, 8.229, 1.124], [0.87, 6.065, 1.9], [11.887, 0.815, 3.386], [6.251, 6.596, 11.892], [7.781, 1.658, 8.76], [10.16, 6.051, 6.174], [11.103, 5.322, 0.53], [8.715, 0.333, 4.131], [7.245, 4.209, 6.732], [3.625, 3.353, 2.016], [2.871, 8.1, 2.879], [0.526, 7.017, 4.839], [1.631, 12.413, 4.913], [11.188, 1.157, 8.836], [0.249, 12.107, 10.74], [0.162, 3.171, 1.686], [8.169, 7.44, 3.92], [6.147, 3.609, 0.508], [8.316, 10.321, 4.828], [3.544, 10.955, 2.706], [6.75, 2.726, 3.698], [9.738, 3.086, 2.654], [0.701, 11.503, 7.769], [12.018, 3.35, 10.993], [11.104, 0.859, 0.489], [11.902, 8.808, 7.0], [3.924, 11.792, 6.93], [4.899, 5.821, 8.439], [2.241, 0.837, 2.16], [9.163, 6.078, 11.315], [6.914, 10.649, 2.13], [11.105, 11.512, 5.629], [0.531, 11.458, 1.215], [12.005, 4.136, 4.589], [5.199, 0.684, 1.64], [9.565, 2.483, 6.088], [3.801, 6.209, 0.818], [5.671, 5.592, 3.569], [2.337, 1.47, 7.165], [10.269, 10.968, 2.381], [5.351, 9.268, 4.653], [9.099, 3.075, 12.092], [12.188, 3.622, 7.81], [0.779, 6.511, 11.566], [8.082, 5.492, 1.575], [8.087, 0.806, 1.152], [4.62, 8.935, 7.873], [11.452, 6.458, 9.216], [4.626, 2.785, 8.609], [1.664, 9.095, 12.672], [2.036, 4.452, 6.527], [2.336, 9.477, 5.751], [8.886, 9.022, 7.443]]}}, "structure_relaxed_by_dft": {"cubic_cell_side_angstrom": 12.749, "positions_angstrom": {"Ni": [[0.074, 6.036, 7.147], [2.784, 0.101, 9.636], [8.667, 4.56, 4.358], [8.564, 11.263, 12.72], [11.166, 7.707, 11.821]], "Ti": [[6.71, 1.531, 11.287], [9.52, 8.734, 10.201], [2.49, 10.384, 9.503], [5.711, 12.328, 4.254], [3.536, 6.876, 5.933], [7.339, 9.239, 12.118], [9.569, 3.774, 9.283], [10.581, 6.126, 3.081], [3.239, 11.698, 12.28], [6.872, 8.029, 9.45], [5.189, 12.694, 9.352], [11.969, 8.397, 1.437], [10.733, 8.534, 4.057], [6.084, 11.736, 12.147], [12.324, 1.368, 6.139], [1.458, 2.594, 4.316], [1.91, 3.933, 12.151], [6.88, 4.206, 10.178], [0.087, 9.202, 10.322], [4.266, 4.694, 11.018], [11.027, 10.87, 9.158], [4.512, 4.157, 5.743], [8.468, 6.092, 8.435], [6.744, 11.056, 6.843], [9.237, 12.012, 7.429], [4.694, 9.246, 0.394], [1.18, 1.441, 12.371], [6.096, 7.823, 2.035], [4.954, 10.152, 10.511], [2.581, 5.208, 3.96], [3.934, 1.707, 4.558], [1.546, 2.181, 9.732]], "Zr": [[0.422, 9.872, 3.622], [6.513, 7.081, 6.47], [6.175, 1.163, 6.356], [7.607, 10.916, 9.697], [3.482, 7.679, 10.577], [1.611, 7.835, 8.143], [9.384, 0.162, 10.86], [3.975, 1.761, 11.594], [10.883, 10.379, 12.165], [1.902, 5.053, 9.41], [9.228, 8.233, 1.258], [0.817, 6.125, 1.992], [11.879, 0.902, 3.332], [6.165, 6.577, 11.855], [7.8, 1.543, 8.644], [10.297, 6.009, 6.144], [10.987, 5.309, 0.568], [8.762, 0.403, 4.572], [7.127, 4.062, 6.65], [3.538, 3.409, 1.989], [2.979, 8.037, 2.934], [0.517, 7.063, 4.894], [1.591, 12.489, 4.853], [11.272, 1.18, 8.879], [0.323, 12.133, 10.823], [0.138, 3.227, 1.641], [8.117, 7.131, 4.074], [6.06, 3.63, 0.446], [8.472, 10.138, 4.623], [3.572, 10.895, 2.67], [6.703, 2.636, 3.588], [9.732, 3.065, 2.687], [0.665, 11.599, 7.706], [12.012, 3.411, 11.023], [11.107, 0.862, 0.397], [11.795, 8.889, 6.909], [4.009, 11.777, 6.814], [4.834, 5.78, 8.431], [2.291, 0.859, 2.154], [9.056, 6.094, 11.28], [6.837, 10.647, 2.079], [11.216, 11.46, 5.469], [0.479, 11.527, 1.23], [12.04, 4.144, 4.593], [5.165, 0.674, 1.502], [9.697, 2.733, 6.318], [3.766, 6.293, 0.78], [5.572, 5.507, 3.565], [2.391, 1.418, 7.184], [10.317, 11.027, 2.34], [5.422, 9.323, 4.707], [9.002, 3.043, 12.136], [12.193, 3.671, 7.87], [0.741, 6.576, 11.706], [8.02, 5.491, 1.564], [8.161, 0.666, 1.371], [4.711, 9.094, 7.888], [11.418, 6.619, 9.18], [4.694, 2.768, 8.536], [1.847, 9.149, 0.072], [1.984, 4.387, 6.616], [2.311, 9.543, 5.744], [8.783, 8.911, 7.343]]}}, "run_times": ["tight r²SCAN relaxation in our DFT code, 5 runs (100 atoms): 105 to 167 s each on 16 vCPUs (AMD EPYC, Intel Xeon).", "r²SCAN relaxations in our DFT code at a strain of each sign, 22 runs (100 atoms): 109 to 389 s each on 16 vCPUs (AMD EPYC, Intel Xeon)."]}